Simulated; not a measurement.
{"formula": "ZnSe", "space_group": "P6_3mc", "property": "orbital make-up of the electronic states", "method": {"name": "r²SCAN, with Löwdin's projections of the states", "program": "our DFT code", "known_error": "In our tests on 61 crystals, our DFT code and VASP agreed within 0.05 eV on a centre and 1 point on a share nine times in ten, but another choice of orbitals often changes a share by 10 to 60% of itself, and typically moves a centre by 0.1 eV, or by 0.3 for an early metal's d and 0.7 for a metal's p."}, "notes": ["Our DFT code projects the states on free atoms' orbitals, made orthogonal by Löwdin's method, and our own script averages over energy, so counts and shares are approximate.", "A shell's centre is the mean energy of the middle 80% of its filled states, over all its element's atoms, and its marks are the means around their 10% and 90% points. Its count includes its share of the bonds, so a formally empty shell has one too.", "In our tests against measurement (in arXiv:1505.05245 and arXiv:2007.11150), r²SCAN put the d states of Zn and Cd 1.6 to 3.2 eV too high.", "Energies are from the valence-band top, and states are counted down to −17 eV. A shell may have gaps between its marks, so its centre is a mean and needn't be a level. Weight in a distant band can pull a mark far out, and the centre too.", "The shares of the highest filled and the lowest empty state are means over any states that are degenerate with them. Those within 0.3 eV can differ, since a flatter band nearby can outweigh that state.", "These states are calculated without spin–orbit coupling, which would split Se 4p.", "The remaining notes are on the crystal's structure and ground state.", "The gap in r²SCAN is typically 20 to 30% too narrow, by our tests."], "caution": "Some of these results are doubtful; see the notes after them.", "structure": {"cell": {"a": 4, "c": 6.57}, "sites": [["Zn", "2b", "1/3", "2/3", 0], ["Se", "2b", "1/3", "2/3", 0.374]], "relaxed_in": "r²SCAN", "starting_structure": "a measured one from the Crystallography Open Database"}, "values": {"filled_shells": {"Zn 3d": {"electrons_per_atom": 10.0, "centre_eV": -6.43, "lower_mark_eV": -6.7, "upper_mark_eV": -5.9}, "Se 4p": {"electrons_per_atom": 5.2, "centre_eV": -2.5, "lower_mark_eV": -5.5, "upper_mark_eV": -0.9}}, "shares_within_0.3_eV_of_the_valence_band_top_percent": {"Se 4p": 91, "Zn 3d": 7, "the rest": 2}, "shares_within_0.3_eV_of_the_conduction_band_bottom_percent": {"Se 4p": 7, "the rest": 93}, "shares_of_the_highest_filled_state_percent": {"Se 4p": 92, "Zn 3d": 7, "the rest": 1}, "shares_of_the_lowest_empty_state_percent": {"the rest": 100}}, "ground_state": {"method": "r²SCAN", "program": "our DFT code", "energy_above_hull_meV_per_atom": 0, "magnetic_order": "none"}, "notes_on_the_results": {"notes": ["At the conduction-band bottom the band is so light that few k-points lie near it, so the shares within 0.3 eV of it may be off by 10 points.", "The rest of the states lies in shells that aren't named, such as most elements' outer s, or in no orbital, as between the atoms. At the conduction-band bottom it is so large that the named shells are a poor description. Most metals' empty p shells aren't projected on, so their neighbours' counts and shares take in part of that weight."]}, "run_times": {"this_property": ["Our DFT code, r²SCAN single point with density of states (4 atoms, 196 k-points, 2,304-point k-mesh for the density of states): 21 s on 4 vCPUs (Intel Xeon)."]}}